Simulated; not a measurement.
{"formula": "BaCu2Si", "space_group": "R-3m", "property": "surface energy and work function", "of": {"face": "(1 0 -1 4)", "termination": "Cu, with BaSi at 0.70 Å beneath it as cut"}, "method": {"name": "r²SCAN on a slab", "program": "dft", "known_error": "In our r²SCAN tests, work functions were 0.2 eV too low on average and up to 0.7 (37 faces of 16 crystals), and five elements' mean surface energies within 21% of measurement; compounds' are untested."}, "notes": ["The surface stress is rough: in our test on one face of a metal, it went from 0.8 to 1.9 N/m with the mesh and the thickness.", "The cut breaks 12.9 Ba–Cu (3.16 to 3.47 Å), 12.9 Ba–Si (3.71 Å), 6.5 Cu–Cu (2.49 Å) and 6.5 Cu–Si (2.43 Å) bonds per nm², for the two new faces together.", "The slab is bare and stoichiometric. A learned potential (PET-OMat) chose its cut and starting positions, from which r²SCAN relaxed it. A reconstruction may have been missed, and no other thickness was tried."], "structure": {"cell": {"a": 4.164, "c": 16.956}, "sites": [["Ba", "3a", 0, 0, 0], ["Cu", "6c", 0, 0, 0.1861], ["Si", "3b", 0, 0, 0.5]], "relaxed_in": "r²SCAN", "starting_structure": "a calculated one from the Alexandria database", "slab": {"atoms": 24, "thickness_A": 16.5, "surface_cell": {"a": 4.16, "b": 7.42, "gamma": 90.0}}}, "values": {"surface_energy_J_per_m2": 0.87, "work_function_eV": 2.77, "tensile_surface_stress_averaged_over_directions_N_per_m": 0.6, "outer_atoms_move_out_from_slab_middle_A": {"Cu": -0.3}}, "ground_state": {"method": "r²SCAN", "program": "dft", "energy_above_hull_meV_per_atom": 0, "magnetic_order": "none"}, "run_times": {"this_property": ["The learned potential PET-OMat, first guess at the structure, which DFT may not use (4 atoms): 9 s on 4 vCPUs (AMD EPYC).", "The learned potential PET-OMat, screening and relaxations of candidate slabs, 3 runs (at most 112 atoms): from 29 s (1 face) to 3.5 min (13 faces) on 16 vCPUs (AMD EPYC), summing to 4.6 min.", "r²SCAN relaxation in a fixed cell, 5 runs (cell with vacuum): from 26 s (24 atoms, 45 k-points, 5 steps) to 62 s (32 atoms, 36 k-points, 5 steps) on 16 vCPUs (AMD EPYC), summing to 3.5 min.", "r²SCAN single point, 8 runs: from 17 s (8 atoms, 1,235 k-points) to 65 s (24 atoms, 104 k-points, cell with vacuum) on 16 vCPUs, summing to 5.1 min.", "r²SCAN single point, 2 runs (4 atoms): 60 s (2,496 k-points) and 78 s (3,211 k-points) on 4 vCPUs (AMD EPYC).", "Together these used 3.7 vCPU-hours.", "These runs were for 5 cuts of its faces together."]}}